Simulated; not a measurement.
{"formula": "Sc2Pt", "space_group": "P-62m", "property": "Bader charges", "method": {"name": "r²SCAN, with Bader's analysis of the density", "program": "our DFT code", "known_error": "In our tests on over 100 crystals, our DFT code's and VASP's mean charges of an element differed by 0.01 e in the median, and by about 0.3 e at most, in perchlorates, where our DFT code's match a calculation with all the electrons."}, "notes": ["Sites are numbered by element in the order of the structure's list, and are given only where an element's atoms differ by 0.05 e or more.", "A Bader charge is not an oxidation state: in a salt it's usually smaller, and in an alloy it also counts how the atoms share the space.", "Our own script averages the atoms' charges, and gives any maximum of the density on a bond between two like atoms of a non-metal or metalloid to those atoms.", "Electrons between the atoms, as in an electride, count as an atom's unless the density has a maximum there.", "The values leave out spin–orbit coupling."], "values": {"mean_charges_e": {"Sc": 1.51, "Pt": -3.02}, "charges_of_unlike_sites_e": {"Sc1": 1.57, "Sc2": 1.46, "Pt1": -3.38, "Pt2": -2.84}, "mean_basin_volumes_Å3": {"Sc": 12.1, "Pt": 37.1}}, "structure": {"cell": {"a": 6.894, "c": 4.468}, "sites": [["Sc", "3f", 0.4134, 0, 0], ["Sc", "3g", 0.7425, 0, 0.5], ["Pt", "1a", 0, 0, 0], ["Pt", "2d", "1/3", "2/3", 0.5]], "relaxed_in": "r²SCAN", "starting_structure": "a calculated one from the Alexandria database"}, "ground_state": {"method": "r²SCAN", "program": "our DFT code", "energy_above_hull_meV_per_atom": 55, "magnetic_order": "none"}, "notes_on_the_results": {"notes": ["The remaining notes are on the crystal's structure and ground state.", "The crystal lies 55 meV per atom above another structure of this formula, a measured one (COD 2106085) in space group Pnma."]}, "run_times": {"this_property": ["Our DFT code, r²SCAN single point with Bader charges (9 atoms, 539 k-points): 42 s on 4 vCPUs (Intel Xeon)."]}}